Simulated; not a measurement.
{"formula": "AgZnSb", "space_group": "C2/m", "property": "plasma frequency and Fermi velocity", "method": {"name": "r²SCAN", "program": "The DFT code and BoltzTraP2 26.3.1", "known_error": "In our tests on 28 metals, its plasma frequencies missed the measured ones by 13% in the median and were mostly too high, most of all in the magnets Fe and FeSn, at 1.7 and 2.6 times the measured."}, "notes": ["BoltzTraP2 interpolated the bands from 3270 irreducible k-points. The sums over the Fermi surface are at 300 K, without spin–orbit coupling. The plasma frequency is Drude's, unscreened. All electrons are taken to have one mean free path λ, which isn't calculated. Correlations that make electrons heavier are left out."], "structure": {"cell": {"a": 7.904, "b": 4.801, "c": 7.437, "beta": 105.93}, "sites": [["Ag", "4i", 0.1963, 0, 0.062], ["Zn", "4i", 0.0626, 0, 0.3561], ["Sb", "4i", 0.2948, 0, 0.7188]], "relaxed_in": "r²SCAN", "starting_structure": "a calculated one from the Alexandria database"}, "values": {"plasma_frequency_eV": 2.06, "rms_fermi_velocity_1e5_m_per_s": 5.83, "resistivity_times_mean_free_path_1e-16_ohm_m2": 73.3, "lowest_plasma_frequency_eV": 1.5, "highest_plasma_frequency_eV": 2.35, "resistivity_times_mean_free_path_along_best_axis_1e-16_ohm_m2": 58.4, "resistivity_times_mean_free_path_along_worst_axis_1e-16_ohm_m2": 126}, "ground_state": {"method": "r²SCAN", "program": "dft", "energy_above_hull_meV_per_atom": 78, "magnetic_order": "none"}, "notes_on_the_results": {"notes": ["The plasma frequency is 2.35 eV at 17° from [101], 2.25 along b and 1.50 at 13° from [10−1], with a root mean square of 2.06. On their own k-mesh, these sums have 0.11 states per eV and atom at the Fermi level.", "The resistivity times λ is 58.4 × 10⁻¹⁶ Ω m² along b, 63.1 at 12° from the normal to the ab plane and 126 at 12° from a, with a harmonic mean of 73.3."]}, "run_times": {"this_property": ["r²SCAN single point with band energies, 8 runs (6 atoms, 384 k-points): from 9 s (bands at 424 k-points) to 36 s (bands at 1,635 k-points) on 16 vCPUs, summing to 2.1 min.", "BoltzTraP2, band interpolation and Boltzmann transport, 3 runs (6 atoms, 4 bands): from 6 s (168 irreducible k-points) to 9 s (1,161 irreducible k-points) on 4 vCPUs (Intel Xeon), summing to 21 s.", "BoltzTraP2, band interpolation and Boltzmann transport (6 atoms, 4 bands, 3,270 irreducible k-points): 25 s on 32 vCPUs (AMD EPYC).", "Together these used 48 vCPU-minutes."]}}